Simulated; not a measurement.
{"formula": "BaAg2OsCl8", "space_group": "P-1", "property": "relaxed structure and formation energy", "method": {"name": "r²SCAN+rVV10", "program": "dft"}, "notes": ["The values with spin–orbit coupling rest on a further run, with no atom moved and the spins started along c. All the others leave it out.", "The hull is built from a list of measured and predicted phases of these elements, in the same method. Most of those were relaxed by a learned potential and then loosely by DFT, which in a few left the potential's cell as it was.", "In our tests the cohesive energies of 22 transition metals missed by 0.4 eV per atom on average, and a compound carries its elements' errors in proportion.", "A label such as Cl1 counts that element's sites, in the structure's order.", "The formation energy is relative to fcc Ag, bcc Ba, hcp Os and Cl₂ molecules.", "Our list of phases has no other structure of this formula, so none was compared.", "Its gap is called direct or indirect in the zone of the magnetic cell, which is twice as large as the crystal's primitive cell and folds its bands.", "Its two gaps alone don't show whether spin–orbit coupling has inverted the bands.", "Without a U, the gap in r²SCAN+rVV10 of a compound with moments on an open d shell can be several times too narrow.", "With spin–orbit coupling a gap in r²SCAN+rVV10 is usually too narrow, unless the bands are inverted, so it needn't be nearer the real one than the gap without.", "The magnetic orders were compared without spin–orbit coupling, which is strong on Os, and can change which is lowest.", "r²SCAN+rVV10 can choose the wrong magnetic order, or give one to a crystal that really has none."], "values": {"formation_energy_eV_per_atom": -1.213, "energy_above_hull_meV_per_atom": 56, "cohesive_energy_eV_per_atom": 3.52, "band_gap_eV": 0.42, "gap_is_direct": false, "least_direct_gap_eV": 0.47, "density_g_per_cm3": 4.67, "volume_Å3_per_atom": 24.5, "magnetic_order": "antiferromagnetic", "kind_of_order_is_decided_in_this_method": true, "net_moment_μB_per_formula_unit": 0.0, "formation_energy_with_spin_orbit_eV_per_atom": -1.216, "band_gap_with_spin_orbit_eV": 0.28, "dimensions_of_bonding": 3, "is_polar": false, "nearest_neighbours_Å": {"Os–Cl": 2.31, "Ag–Cl": 2.64, "Ba–Cl": 3.11}, "neighbours": {"Ag": "6 Cl at 2.64 to 3.00 Å", "Ba": "8 Cl (4 at 3.11, 2 at 3.13 and 2 at 3.67 Å) [2 more Cl at 4.18 Å]", "Os": "6 Cl (2 at 2.31, 2 at 2.34 and 2 at 2.35 Å) [OsCl₆ octahedron]", "Cl1": "1 Os at 2.31 Å and 2 Ag at 2.68 and 3.00 Å", "Cl2 and Cl3": "1 Os at 2.34 to 2.35 Å, 1 Ag at 2.77 to 2.84 Å and 1 Ba at 3.11 to 3.13 Å", "Cl4": "2 Ag at 2.64 and 2.71 Å (99° apart) and 2 Ba at 3.11 and 3.67 Å"}, "shortest_distances_of_other_pairs_Å": {"Ag–Ba": 3.78, "Ag–Os": 3.89}, "lowest_mixture_of_other_formulas": [{"formula": "Ag2OsCl6", "space_group": "P-1", "share_of_atoms": 0.75, "formation_energy_eV_per_atom": -0.681, "structure_is_from": "our own calculations"}, {"formula": "BaCl2", "space_group": "Pnma", "share_of_atoms": 0.25, "formation_energy_eV_per_atom": -3.03, "structure_is_from": "the Materials Project"}], "energy_above_that_mixture_meV_per_atom": 56}, "structure": {"cell": {"a": 5.726, "b": 6.494, "c": 8.586, "alpha": 90.37, "beta": 91.31, "gamma": 112.88}, "sites": [["Ag", "2i", 0.0208, 0.5176, 0.2364], ["Ba", "1a", 0, 0, 0], ["Os", "1b", 0, 0, 0.5], ["Cl", "2i", 0.2219, 0.7695, 0.4925], ["Cl", "2i", 0.2607, 0.2341, 0.3136], ["Cl", "2i", 0.2698, 0.2248, 0.6988], ["Cl", "2i", 0.3083, 0.6987, 0.9871]], "relaxed_in": "r²SCAN+rVV10", "before_relaxation": {"source": "a calculated one from the Alexandria database", "space_group": "P-1", "cell": {"a": 6.137, "b": 6.87, "c": 8.562, "alpha": 91.92, "beta": 91.62, "gamma": 112.24}, "sites": [["Ag", "2i", 0.0153, 0.5151, 0.2365], ["Ba", "1a", 0, 0, 0], ["Os", "1b", 0, 0, 0.5], ["Cl", "2i", 0.2049, 0.7755, 0.4762], ["Cl", "2i", 0.2408, 0.2295, 0.3206], ["Cl", "2i", 0.2627, 0.2036, 0.7039], ["Cl", "2i", 0.2771, 0.7077, 0.9821]]}}, "notes_on_the_results": {"notes": ["DFT reaches this structure both by itself and after a learned potential has taken the relaxation's first steps. No distortion of lower symmetry was looked for, except any that an order of spins or orbitals brings, so the crystal may be unstable against one.", "Through its 6 Cl, Ag shares edges with 2 Ag, 2 Ba and 2 Os, and corners with 2 Ba. Through its 8 Cl, Ba shares edges with 4 Ag, 2 Ba and 2 Os, and corners with 4 Ag. Through its 6 Cl, Os shares edges with 4 Ag and 2 Ba.", "The crystal's strongest bonds, judged by their lengths, formed layers before its relaxation, and now form a three-dimensional network. A bond that joins them, Ba–Cl, has shortened from 4.12 to 3.67 Å."], "on_the_method": {"known_error": "On compounds with a large volume per atom in our tests, it missed measured formation enthalpies by 0.06 eV per atom and volumes by 1.7% on average. Its competing phases and elements may have used any of our builds. Put on one zero, their energies agreed within 0.13 meV per atom in nine of ten, but about one magnetic run in fifty ended in another state."}}, "run_times": {"relaxation_and_ground_state": ["The learned potential PET-MAD, first guess at the structure, which DFT may not use (12 atoms): 12 s on 4 vCPUs (AMD EPYC).", "r²SCAN+rVV10 single point, 20 runs (spin-polarised): from 11 s (12 atoms, 40 k-points) to 82 s (12 atoms, 192 k-points) on 16 vCPUs (Intel Xeon), summing to 9.1 min.", "r²SCAN+rVV10 single point (12 atoms, 48 k-points, light settings): 22 s on 4 vCPUs (Intel Xeon).", "r²SCAN+rVV10 relaxation, 9 runs (spin-polarised): from 19 s (12 atoms, 40 k-points, 2 steps) to 98 s (12 atoms, 75 k-points, 9 steps) on 16 vCPUs (Intel Xeon), summing to 8.3 min.", "r²SCAN+rVV10 single point with band energies, 4 runs (24 atoms, spin-polarised): from 36 s (24 k-points, bands at 16 k-points) to 82 s (72 k-points, bands at 156 k-points) on 16 vCPUs (Intel Xeon), summing to 4.0 min.", "r²SCAN+rVV10+SOC single point with band energies, 2 runs (24 atoms, 24 k-points): 66 s (bands at 16 k-points) and 2.6 min (with a search for the band edges over many further k-points) on 16 vCPUs (Intel Xeon).", "Together these used 6.7 vCPU-hours."]}}